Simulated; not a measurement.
{"formula": "Y5Ru4Sn", "space_group": "P4/mmm", "property": "orbital make-up of the electronic states", "method": {"name": "r²SCAN, with Löwdin's projections of the states", "program": "our DFT code", "known_error": "In our tests on 61 crystals, our DFT code and VASP agreed within 0.05 eV on a centre and 1 point on a share nine times in ten, but another choice of orbitals often changes a share by 10 to 60% of itself, and typically moves a centre by 0.1 eV, or by 0.3 for an early metal's d and 0.7 for a metal's p."}, "notes": ["Our DFT code projects the states on free atoms' orbitals, made orthogonal by Löwdin's method, and our own script averages over energy, so counts and shares are approximate.", "A shell's centre is the mean energy of the middle 80% of its filled states, over all its element's atoms, and its marks are the means around their 10% and 90% points. Its count includes its share of the bonds, so a formally empty shell has one too.", "Energies are from the Fermi level, and states are counted down to −12 eV, or −17 for Y 4d, Sn 5s and Sn 5p. A shell may have gaps between its marks, so its centre is a mean and needn't be a level. Weight in a distant band can pull a mark far out, and the centre too.", "Densities of states are of both spins, and are converged to about 5%, except beside narrow peaks and in dips. Those at the Fermi level are averaged over about 0.1 eV, so beside a steep edge they take in its tail.", "The rest of the states lies in shells that aren't named, such as most elements' outer s, or in no orbital, as between the atoms. Most metals' empty p shells aren't projected on, so their neighbours' counts and shares take in part of that weight.", "The d shell of Y is wide enough to take in part of the neighbours' states, so its weight in the filled states and at the Fermi level can be too high.", "These states are calculated without spin–orbit coupling, which would split Sn 5p."], "structure": {"cell": {"a": 3.432, "c": 17.789}, "sites": [["Y", "1a", 0, 0, 0], ["Y", "2g", 0, 0, 0.1885], ["Y", "2g", 0, 0, 0.3753], ["Ru", "2h", 0.5, 0.5, 0.0952], ["Ru", "2h", 0.5, 0.5, 0.2861], ["Sn", "1d", 0.5, 0.5, 0.5]], "relaxed_in": "r²SCAN", "starting_structure": "a calculated one from the Alexandria database"}, "values": {"filled_shells": {"Y 4d": {"electrons_per_atom": 2.0, "centre_eV": -1.89, "lower_mark_eV": -3.3, "upper_mark_eV": -0.5}, "Ru 4d": {"electrons_per_atom": 7.5, "centre_eV": -1.51, "lower_mark_eV": -2.6, "upper_mark_eV": -0.6}, "Sn 5s": {"electrons_per_atom": 1.4, "centre_eV": -7.59, "lower_mark_eV": -9.2, "upper_mark_eV": -3.8}, "Sn 5p": {"electrons_per_atom": 2.8, "centre_eV": -2.52, "lower_mark_eV": -5.2, "upper_mark_eV": -0.7}}, "states_at_the_fermi_level_per_eV_per_atom": 0.47, "mean_states_per_eV_per_atom_in_ranges_from_the_fermi_level": {"−1.5 to 0 eV": 1.39, "−0.3 to 0 eV": 0.54, "0 to 0.3 eV": 0.42, "0 to 1.5 eV": 0.46}, "shares_at_the_fermi_level_percent": {"Y 4d": 39, "Ru 4d": 35, "Sn 5p": 7, "Sn 5s": 1, "the rest": 19}, "states_at_the_fermi_level_per_eV_per_atom_of_its_element": {"Y 4d": 0.36, "Ru 4d": 0.41, "Sn 5s": 0.038, "Sn 5p": 0.31}}, "ground_state": {"method": "r²SCAN", "program": "our DFT code", "energy_above_hull_meV_per_atom": 62, "magnetic_order": "none"}, "notes_on_the_results": {"notes": ["Within 1.5 eV of the Fermi level the density of states, per eV and atom and averaged over about 0.1 eV, is highest (2.41) at the lower end of that range. Within 1.5 eV of the Fermi level it is lowest (0.34) at +0.30 eV."]}, "run_times": {"this_property": ["Our DFT code, r²SCAN single point with density of states (10 atoms, 300 k-points, 1,444-point k-mesh for the density of states): 12 s on 16 vCPUs (AMD EPYC)."]}}